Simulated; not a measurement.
{"formula": "Sr2ICl3", "space_group": "Amm2", "property": "relaxed structure and formation energy", "method": {"name": "r²SCAN+rVV10", "program": "dft"}, "notes": ["A learned potential took the relaxation's first steps, and DFT finished it. No distortion of lower symmetry was looked for, except any that an order of spins or orbitals brings, so the crystal may be unstable against one.", "The values with spin–orbit coupling rest on a further run, with no atom moved. All the others leave it out.", "The hull is built from a list of measured and predicted phases of these elements, in the same method. Most of those were relaxed by a learned potential and then loosely by DFT, which in a few left the potential's cell as it was.", "A label such as Sr1 counts that element's sites, in the structure's order.", "The formation energy is relative to fcc Sr (ferromagnetic in r²SCAN+rVV10, unlike the real metal; the moments lower that metal by about 8 meV per Sr atom), solid I₂ and Cl₂ molecules.", "Our list of phases has no other structure of this formula, so none was compared.", "The gap of a halide in r²SCAN+rVV10 is typically 25 to 35% too narrow, by our tests.", "With spin–orbit coupling a gap in r²SCAN+rVV10 is usually too narrow, so it needn't be nearer the real one than the gap without."], "structure": {"cell": {"a": 4.571, "b": 9.265, "c": 10.232}, "sites": [["Sr", "2a", 0, 0, 0], ["Sr", "2b", 0.5, 0, 0.4558], ["I", "2a", 0, 0, 0.6822], ["Cl", "2a", 0, 0, 0.2827], ["Cl", "4e", 0.5, 0.1927, 0.99]], "relaxed_in": "r²SCAN+rVV10", "before_relaxation": {"source": "a calculated one from the Alexandria database", "space_group": "Amm2", "cell": {"a": 4.608, "b": 9.447, "c": 10.397}, "sites": [["Sr", "2a", 0, 0, 0], ["Sr", "2b", 0.5, 0, 0.4574], ["I", "2a", 0, 0, 0.6814], ["Cl", "2a", 0, 0, 0.2834], ["Cl", "4e", 0.5, 0.1924, 0.9883]]}}, "values": {"formation_energy_eV_per_atom": -2.608, "energy_above_hull_meV_per_atom": 94, "cohesive_energy_eV_per_atom": 4.15, "band_gap_eV": 4.72, "gap_is_direct": true, "least_direct_gap_eV": 4.72, "density_g_per_cm3": 3.13, "volume_Å3_per_atom": 36.11, "magnetic_order": "none", "formation_energy_with_spin_orbit_eV_per_atom": -2.603, "band_gap_with_spin_orbit_eV": 4.49, "least_direct_gap_with_spin_orbit_eV": 4.49, "dimensions_of_bonding": 3, "is_polar": true, "nearest_neighbours_Å": {"Sr–Cl": 2.87, "Sr–I": 3.25}, "neighbours": {"Sr1": "5 Cl (1 at 2.89 and 4 at 2.90 Å) and 1 I at 3.25 Å [SrCl₅I octahedron, angles 76 to 104°]", "Sr2": "4 Cl (2 at 2.87 and 2 at 2.89 Å) and 2 I at 3.25 Å [SrCl₄I₂ octahedron, angles 83 to 104°]", "I": "3 Sr at 3.25 Å", "Cl1": "3 Sr at 2.89 Å", "Cl2": "3 Sr (1 at 2.87 and 2 at 2.90 Å)"}, "lowest_mixture_of_other_formulas": [{"formula": "SrICl", "space_group": "Pnma", "share_of_atoms": 0.5, "formation_energy_eV_per_atom": -2.472, "structure_is_from": "the Materials Project"}, {"formula": "SrCl2", "space_group": "Pnma", "share_of_atoms": 0.5, "formation_energy_eV_per_atom": -2.932, "structure_is_by_analogy": true}], "energy_above_that_mixture_meV_per_atom": 94}, "notes_on_the_results": {"notes": ["Through its 1 I and 5 Cl, Sr1 shares edges with 2 Sr, and corners with 8 Sr (Sr–Cl/I–Sr 128 to 135°). Through its 2 I and 4 Cl, Sr2 shares edges with 2 Sr, and corners with 8 Sr (Sr–Cl/I–Sr 128 to 135°).", "The SrCl₂ in the mixture lies 9 meV per atom below a measured form, which is in space group Fm-3m (COD 1541509).", "No moments survive from a start with parallel spins.", "The band gap is direct, at Γ."], "on_the_method": {"known_error": "On compounds with a large volume per atom in our tests, it missed measured formation enthalpies by 0.06 eV per atom and volumes by 1.7% on average. Its competing phases and elements may have used any of our builds. Put on one zero, their energies agreed within 0.13 meV per atom in nine of ten, but about one magnetic run in fifty ended in another state."}}, "run_times": {"relaxation_and_ground_state": ["The learned potential PET-MAD, first guess at the structure, which DFT may not use (6 atoms): 11 s on 4 vCPUs (AMD EPYC).", "r²SCAN+rVV10 single point, 2 runs (6 atoms): 8 s (32 k-points) and 19 s (48 k-points, spin-polarised) on 4 vCPUs (Intel Xeon).", "r²SCAN+rVV10 relaxation (6 atoms, 48 k-points, 5 steps): 17 s on 4 vCPUs (Intel Xeon).", "r²SCAN+rVV10 relaxation (6 atoms, 200 k-points, 2 steps): 13 s on 16 vCPUs (Intel Xeon).", "r²SCAN+rVV10 single point with band energies, 2 runs (6 atoms, 48 k-points): 9 s (bands at 4 k-points) and 23 s (bands at 68 k-points) on 4 vCPUs (Intel Xeon).", "r²SCAN+rVV10+SOC single point with band energies (6 atoms, 32 k-points, bands at 10 k-points): 30 s on 4 vCPUs (Intel Xeon).", "r²SCAN+rVV10+SOC single point with band energies (6 atoms, 32 k-points, with a search for the band edges over many further k-points): 10 s on 16 vCPUs (Intel Xeon).", "Together these used 14 vCPU-minutes."]}}